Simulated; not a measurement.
{"formula": "KNpPuBr6", "space_group": "P-31c", "property": "Mössbauer parameters", "of": {"nucleus": "237Np"}, "method": {"name": "r²SCAN", "program": "dft", "known_error": "In our tests its isomer shifts missed 6 measured ones by 6 mm/s on average, of a range of 92."}, "notes": ["The parameters are for atoms at rest. They are calculated with harder PAW data than usual. Velocities are for the γ ray of 59.54 keV. They are calculated without the U, on the structure and in the magnetic order that r²SCAN+U gave. The coupling is eQVzz, for the ground level's tabulated quadrupole moment Q of +3886 mb (Stone, IAEA, INDC(NDS)-0833, 2021).", "The isomer shift is against NpAl₂, from the density at the nucleus by a straight line that is fitted to the measured shifts of 6 sites. So few sites, of which only one is in a metal, make the known error itself unsure. The one of Np(VI) was missed by 16 mm/s when it was left out of the fit. We haven't compared this nucleus's calculated couplings with measured ones.", "Spin–orbit coupling is left out, which can move the gradients at and beside Np and Pu. In our tests it moved some heavy elements' by next to nothing, and Bi's in Bi₂Se₃ by over half.", "The gradients are those of the magnetic state, whose order, uneven filling of the orbitals or slight distortion can give a site a gradient or an asymmetry that the structure's symmetry forbids.", "The remaining notes are on the crystal's structure and ground state.", "The ground state's moments on neptunium and plutonium are the spins alone, without the orbital moments that spin–orbit coupling brings. The real moments on neptunium and plutonium, and their order, may be quite different, or they may vanish.", "With spin–orbit coupling a gap in r²SCAN+U is usually too narrow, so it needn't be nearer the real one than the gap without.", "r²SCAN+U can choose the wrong magnetic order, or give one to a crystal that really has none."], "caution": "The crystal's structure or ground state is in some doubt; see the notes after the results.", "structure": {"cell": {"a": 7.65, "c": 14.003}, "sites": [["K", "2b", 0, 0, 0], ["Np", "2c", "1/3", "2/3", 0.25], ["Pu", "2d", "2/3", "1/3", 0.25], ["Br", "12i", 0.0095, 0.3678, 0.1299]], "relaxed_in": "r²SCAN+U (U = 1 eV on Np and 1 eV on Pu)", "starting_structure": "a calculated one from the Alexandria database"}, "values": {"sites": {"Np": {"isomer_shift_mm_per_s": 34, "quadrupole_coupling_mm_per_s": null}}}, "ground_state": {"method": "r²SCAN+U", "program": "dft", "energy_above_hull_meV_per_atom": 20, "magnetic_order": "ferromagnetic", "kind_of_order_is_decided_in_this_method": false}, "notes_on_the_results": {"notes": ["At Np the calculation gives a quadrupole coupling eQVzz of −9.20 mm/s, from Vzz = −4.70 along c and η = 0, with Vzz in 10²¹ V/m².", "No quadrupole coupling is given as a value, since the f shell may be partly filled, and this calculation can't be relied on for which of its orbitals are filled.", "No hyperfine field is given, since at Np it usually comes mostly from the 5f electrons' orbital moment, which needs spin–orbit coupling.", "The remaining notes are on the crystal's structure and ground state.", "The lowest calculated mixture of competing phases rests on the fitted energy of Np, with which that metal's compounds can be off by 1 eV for each of its atoms. Alloys and other metal-rich compounds of Np are left out in r²SCAN+U, and one of them might lower the mixture.", "The magnetic order is undecided, since the lowest states are too close to rank with confidence.", "The electrons with a U may settle in several states, and this is the lowest that a search found in this cell."]}, "run_times": {"this_property": ["r²SCAN single point (18 atoms, 18 k-points, spin-polarised): 2.1 min on 4 vCPUs (Intel Xeon).", "r²SCAN single point (18 atoms, 75 k-points, spin-polarised): 70 s on 16 vCPUs (Intel Xeon).", "r²SCAN single point with electric field gradients (18 atoms, 75 k-points, spin-polarised, 800 eV cutoff): 2.2 min on 16 vCPUs (Intel Xeon).", "Together these used 63 vCPU-minutes."]}}